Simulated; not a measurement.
{"series": "B in place of the X (X is the site's own atom), at the dangling bond that H106 leaves in a stack of SiO₂ on Si(001) (model 3), and in stacks of the same bonding, by the channel's share of Ge", "what_changes": "the channel's share of Ge", "about": "These values are gathered from the members' own records, and the series may have further members that aren't given here. A pair of members is compared in the methods that have both. The methods disagree on it if two put it in opposite orders, each by more than any stated margin, and it's otherwise too close to tell if one is within that margin. Signs are counted likewise. A percentage is null where the mean size is within the margin. Agreement between methods doesn't show that they're right.", "quantities": [{"quantity": "the energy that passivation takes up, in eV, with atoms exchanged with their elements and the Fermi level at mid-gap in the material that each member names", "methods_and_checks": [{"for": ["0%: a dangling bond on Si, backed by three Si (a centre of the Pb family), with Si"], "about": "Plane-wave PAW DFT, with waves that fade out about a cutoff of 510 eV and end at 561, the one k-point (¼, ¼, ¼) and 0.01 eV of Gaussian smearing. The meta-GGA r²SCAN and the screened hybrid HSE06 each relaxed all the atoms, at a fixed lattice. The learned potential PET-MAD proposed the forms. Each defect is in its lowest held charge, and a group such as OH is whole unless a note says otherwise. A layer's band edges are calculated apart, in the same functional on a k-mesh, and lined up by the potential at its inner atoms. They are the bulk material's, and lack a thin layer's confinement, though a monolayer's are those of the lone sheet. A crystal's have r²SCAN's shift from spin–orbit coupling, which nothing else has, and a glass's lie in the tails of its bands. Against 10 measured activation energies of H₂'s reaction with dangling bonds and of the H's loss, with zero-point terms, HSE06 was 0.35 eV off on average (16% of their size). That missed our marks, but beat predicting no change between like cases. The others' mean misses were: HISS 0.36 eV (17%), r²SCAN 0.39 eV (18%). At the Si and Ge of a channel, its barriers counted from H₂ in the gas were on average 0.33 eV too low (21%), and its energies to free an H atom 0.48 eV too high (18%). Some of the measured barriers count from H₂ dissolved in the oxide, which could move that first error by 0.1 eV (6%) either way. Those are all in Si, SiGe, SiC or SiO₂, and no other material's, passivant's or step's energy was checked. r²SCAN's anharmonic X–H stretches were on average 2.6% from 12 measured ones, some of them on free surfaces. That failed our check, as it did no better between like cases than predicting no change. Against 10 measured levels of dangling bonds at Si and SiC under SiO₂, HSE06 was 0.58 eV off on average (28% of the gap). That failed our check, as it did no better between like cases than predicting no change. On Si its +1/0 levels were on average 0.31 eV too low (28%), and its 0/−1 levels 0.13 eV too high (12%). On SiC those of a C adatom over a second-layer C, which may not be the measured centre, were 2.01 eV too high (62%). Against 46 measured levels of main-group defects in bulk crystals, placed in the middle of such stacks' channels, HSE06 gave a value for 43, and was 0.13 eV off on average (7% of the gap). That missed our marks, but beat predicting no change between like cases. Against 24 measured levels of transition metals placed likewise, HSE06 was 0.18 eV off on average (13% of the gap). That passed our check. Against 9 measured levels in insulators, which are less surely assigned, HSE06 gave a value for 7, and was 0.54 eV off on average (8% of the insulator's calculated gap), mostly too low. That missed our marks, but beat predicting no change between like cases. Against 36 measured valence offsets at insulators, HSE06 was 0.73 eV off on average (36% of their size), mostly too low. That missed our marks, but beat predicting no change between like cases. HSE06's isotropic hyperfine couplings were a median of 22% from 9 measured ones. That missed our marks, but beat predicting no change between like cases. For SiO₂ on Si(001) (model 3), the HSE06 barrier for holes from Si into amorphous SiO₂, as a mean over its interfaces, is 0.69 eV (15%) under the median of 4 laboratories' measurements. For SiO₂ on Si(001) (model 3), the HSE06 barrier for electrons from the valence edge of Si into amorphous SiO₂, as a mean over its interfaces, is 0.55 eV (13%) under the median of 2 laboratories' measurements. On SiO₂ on Si(001) (model 3): The disorder of so small a cell leaves a built-in field of about 0.5 V/nm in the film, in HSE06, which shifts its levels with depth."}, {"for": ["25%: a dangling bond on Si, backed by two Si and one Ge (a centre of the Pb family), with Si₀.₇₅Ge₀.₂₅"], "about": "Plane-wave PAW DFT, with waves that fade out about a cutoff of 510 eV and end at 561, the one k-point (¼, ¼, ¼) and 0.01 eV of Gaussian smearing. The meta-GGA r²SCAN and the screened hybrid HSE06 each relaxed all the atoms, at a fixed lattice. The learned potential PET-MAD proposed the forms. Each defect is in its lowest held charge, and a group such as OH is whole unless a note says otherwise. A layer's band edges are calculated apart, in the same functional on a k-mesh, and lined up by the potential at its inner atoms. They are the bulk material's, and lack a thin layer's confinement, though a monolayer's are those of the lone sheet. A crystal's have r²SCAN's shift from spin–orbit coupling, which nothing else has, and a glass's lie in the tails of its bands. Against 10 measured activation energies of H₂'s reaction with dangling bonds and of the H's loss, with zero-point terms, HSE06 was 0.35 eV off on average (16% of their size). That missed our marks, but beat predicting no change between like cases. The others' mean misses were: HISS 0.36 eV (17%), r²SCAN 0.39 eV (18%). At the Si and Ge of a channel, its barriers counted from H₂ in the gas were on average 0.33 eV too low (21%), and its energies to free an H atom 0.48 eV too high (18%). Some of the measured barriers count from H₂ dissolved in the oxide, which could move that first error by 0.1 eV (6%) either way. Those are all in Si, SiGe, SiC or SiO₂, and no other material's, passivant's or step's energy was checked. r²SCAN's anharmonic X–H stretches were on average 2.6% from 12 measured ones, some of them on free surfaces. That failed our check, as it did no better between like cases than predicting no change. Against 10 measured levels of dangling bonds at Si and SiC under SiO₂, HSE06 was 0.58 eV off on average (28% of the gap). That failed our check, as it did no better between like cases than predicting no change. On Si its +1/0 levels were on average 0.31 eV too low (28%), and its 0/−1 levels 0.13 eV too high (12%). On SiC those of a C adatom over a second-layer C, which may not be the measured centre, were 2.01 eV too high (62%). Against 46 measured levels of main-group defects in bulk crystals, placed in the middle of such stacks' channels, HSE06 gave a value for 43, and was 0.13 eV off on average (7% of the gap). That missed our marks, but beat predicting no change between like cases. Against 24 measured levels of transition metals placed likewise, HSE06 was 0.18 eV off on average (13% of the gap). That passed our check. Against 9 measured levels in insulators, which are less surely assigned, HSE06 gave a value for 7, and was 0.54 eV off on average (8% of the insulator's calculated gap), mostly too low. That missed our marks, but beat predicting no change between like cases. Against 36 measured valence offsets at insulators, HSE06 was 0.73 eV off on average (36% of their size), mostly too low. That missed our marks, but beat predicting no change between like cases. HSE06's isotropic hyperfine couplings were a median of 22% from 9 measured ones. That missed our marks, but beat predicting no change between like cases. On SiO₂ on strained Si₀.₇₅Ge₀.₂₅(001): The disorder of so small a cell leaves a built-in field of about 0.5 V/nm in the film, in HSE06, which shifts its levels with depth. The alloy's order has two planes of pure Si and two of half Ge in turn, which a trend with depth will follow. The three planes beside interface 2 have no Ge."}, {"for": ["50%: a dangling bond on Si, backed by two Si and one Ge (a centre of the Pb family), with Si₀.₅Ge₀.₅"], "about": "Plane-wave PAW DFT, with waves that fade out about a cutoff of 510 eV and end at 561, the one k-point (¼, ¼, ¼) and 0.01 eV of Gaussian smearing. The meta-GGA r²SCAN and the screened hybrid HSE06 each relaxed all the atoms, at a fixed lattice. The learned potential PET-MAD proposed the forms. Each defect is in its lowest held charge, and a group such as OH is whole unless a note says otherwise. A layer's band edges are calculated apart, in the same functional on a k-mesh, and lined up by the potential at its inner atoms. They are the bulk material's, and lack a thin layer's confinement, though a monolayer's are those of the lone sheet. A crystal's have r²SCAN's shift from spin–orbit coupling, which nothing else has, and a glass's lie in the tails of its bands. Against 10 measured activation energies of H₂'s reaction with dangling bonds and of the H's loss, with zero-point terms, HSE06 was 0.35 eV off on average (16% of their size). That missed our marks, but beat predicting no change between like cases. The others' mean misses were: HISS 0.36 eV (17%), r²SCAN 0.39 eV (18%). At the Si and Ge of a channel, its barriers counted from H₂ in the gas were on average 0.33 eV too low (21%), and its energies to free an H atom 0.48 eV too high (18%). Some of the measured barriers count from H₂ dissolved in the oxide, which could move that first error by 0.1 eV (6%) either way. Those are all in Si, SiGe, SiC or SiO₂, and no other material's, passivant's or step's energy was checked. r²SCAN's anharmonic X–H stretches were on average 2.6% from 12 measured ones, some of them on free surfaces. That failed our check, as it did no better between like cases than predicting no change. Against 10 measured levels of dangling bonds at Si and SiC under SiO₂, HSE06 was 0.58 eV off on average (28% of the gap). That failed our check, as it did no better between like cases than predicting no change. On Si its +1/0 levels were on average 0.31 eV too low (28%), and its 0/−1 levels 0.13 eV too high (12%). On SiC those of a C adatom over a second-layer C, which may not be the measured centre, were 2.01 eV too high (62%). Against 46 measured levels of main-group defects in bulk crystals, placed in the middle of such stacks' channels, HSE06 gave a value for 43, and was 0.13 eV off on average (7% of the gap). That missed our marks, but beat predicting no change between like cases. Against 24 measured levels of transition metals placed likewise, HSE06 was 0.18 eV off on average (13% of the gap). That passed our check. Against 9 measured levels in insulators, which are less surely assigned, HSE06 gave a value for 7, and was 0.54 eV off on average (8% of the insulator's calculated gap), mostly too low. That missed our marks, but beat predicting no change between like cases. Against 36 measured valence offsets at insulators, HSE06 was 0.73 eV off on average (36% of their size), mostly too low. That missed our marks, but beat predicting no change between like cases. HSE06's isotropic hyperfine couplings were a median of 22% from 9 measured ones. That missed our marks, but beat predicting no change between like cases. For SiO₂ on strained Si₀.₅Ge₀.₅(001), the HSE06 barrier for electrons from Si₀.₅Ge₀.₅ into amorphous SiO₂, as a mean over its interfaces, is 0.70 eV (23%) under one laboratory's measurement. On SiO₂ on strained Si₀.₅Ge₀.₅(001): The disorder of so small a cell leaves a built-in field of about 0.5 V/nm in the film, in HSE06, which shifts its levels with depth."}], "members": [{"member": "0%: a dangling bond on Si, backed by three Si (a centre of the Pb family), with Si", "HSE06": 0.04, "HISS": 0.1, "r²SCAN": 0.02}, {"member": "25%: a dangling bond on Si, backed by two Si and one Ge (a centre of the Pb family), with Si₀.₇₅Ge₀.₂₅", "HSE06": 0.05, "HISS": 0.12, "r²SCAN": 0.03}, {"member": "50%: a dangling bond on Si, backed by two Si and one Ge (a centre of the Pb family), with Si₀.₅Ge₀.₅", "note": "At mid-gap HSE06 has the charge −1 when bare, and 0 with the passivant.", "HSE06": 0.06, "HISS": 0.08, "r²SCAN": 0.09}], "agreement": {"margin": 0.05, "all methods": {"on_each_member's_sign": {"agree": 1, "disagree": 0, "too_close_to_tell": 2}, "on_each_pair's_order": {"agree": 0, "disagree": 0, "too_close_to_tell": 3}}, "HISS against HSE06": {"on_each_member's_sign": {"agree": 1, "disagree": 0, "too_close_to_tell": 2}, "on_each_pair's_order": {"agree": 0, "disagree": 0, "too_close_to_tell": 3}, "mean_difference": 0.05, "mean_absolute_difference_as_percent_of_the_mean_size": null, "mean_absolute_difference_in_changes_between_members_as_percent_of_their_mean_size": null}, "r²SCAN against HSE06": {"on_each_member's_sign": {"agree": 1, "disagree": 0, "too_close_to_tell": 2}, "on_each_pair's_order": {"agree": 0, "disagree": 0, "too_close_to_tell": 3}, "mean_difference": -0.00333, "mean_absolute_difference_as_percent_of_the_mean_size": null, "mean_absolute_difference_in_changes_between_members_as_percent_of_their_mean_size": null}}}, {"quantity": "the level 0/−1 with the passivant, in eV over the valence edge of the material that each member names", "methods_and_checks": [{"for": ["0%: a dangling bond on Si, backed by three Si (a centre of the Pb family), with Si"], "about": "Plane-wave PAW DFT, with waves that fade out about a cutoff of 510 eV and end at 561, the one k-point (¼, ¼, ¼) and 0.01 eV of Gaussian smearing. The meta-GGA r²SCAN and the screened hybrid HSE06 each relaxed all the atoms, at a fixed lattice. The learned potential PET-MAD proposed the forms. Each defect is in its lowest held charge, and a group such as OH is whole unless a note says otherwise. A layer's band edges are calculated apart, in the same functional on a k-mesh, and lined up by the potential at its inner atoms. They are the bulk material's, and lack a thin layer's confinement, though a monolayer's are those of the lone sheet. A crystal's have r²SCAN's shift from spin–orbit coupling, which nothing else has, and a glass's lie in the tails of its bands. Against 10 measured activation energies of H₂'s reaction with dangling bonds and of the H's loss, with zero-point terms, HSE06 was 0.35 eV off on average (16% of their size). That missed our marks, but beat predicting no change between like cases. The others' mean misses were: HISS 0.36 eV (17%), r²SCAN 0.39 eV (18%). At the Si and Ge of a channel, its barriers counted from H₂ in the gas were on average 0.33 eV too low (21%), and its energies to free an H atom 0.48 eV too high (18%). Some of the measured barriers count from H₂ dissolved in the oxide, which could move that first error by 0.1 eV (6%) either way. Those are all in Si, SiGe, SiC or SiO₂, and no other material's, passivant's or step's energy was checked. r²SCAN's anharmonic X–H stretches were on average 2.6% from 12 measured ones, some of them on free surfaces. That failed our check, as it did no better between like cases than predicting no change. Against 10 measured levels of dangling bonds at Si and SiC under SiO₂, HSE06 was 0.58 eV off on average (28% of the gap). That failed our check, as it did no better between like cases than predicting no change. On Si its +1/0 levels were on average 0.31 eV too low (28%), and its 0/−1 levels 0.13 eV too high (12%). On SiC those of a C adatom over a second-layer C, which may not be the measured centre, were 2.01 eV too high (62%). Against 46 measured levels of main-group defects in bulk crystals, placed in the middle of such stacks' channels, HSE06 gave a value for 43, and was 0.13 eV off on average (7% of the gap). That missed our marks, but beat predicting no change between like cases. Against 24 measured levels of transition metals placed likewise, HSE06 was 0.18 eV off on average (13% of the gap). That passed our check. Against 9 measured levels in insulators, which are less surely assigned, HSE06 gave a value for 7, and was 0.54 eV off on average (8% of the insulator's calculated gap), mostly too low. That missed our marks, but beat predicting no change between like cases. Against 36 measured valence offsets at insulators, HSE06 was 0.73 eV off on average (36% of their size), mostly too low. That missed our marks, but beat predicting no change between like cases. HSE06's isotropic hyperfine couplings were a median of 22% from 9 measured ones. That missed our marks, but beat predicting no change between like cases. For SiO₂ on Si(001) (model 3), the HSE06 barrier for holes from Si into amorphous SiO₂, as a mean over its interfaces, is 0.69 eV (15%) under the median of 4 laboratories' measurements. For SiO₂ on Si(001) (model 3), the HSE06 barrier for electrons from the valence edge of Si into amorphous SiO₂, as a mean over its interfaces, is 0.55 eV (13%) under the median of 2 laboratories' measurements. On SiO₂ on Si(001) (model 3): The disorder of so small a cell leaves a built-in field of about 0.5 V/nm in the film, in HSE06, which shifts its levels with depth."}, {"for": ["25%: a dangling bond on Si, backed by two Si and one Ge (a centre of the Pb family), with Si₀.₇₅Ge₀.₂₅"], "about": "Plane-wave PAW DFT, with waves that fade out about a cutoff of 510 eV and end at 561, the one k-point (¼, ¼, ¼) and 0.01 eV of Gaussian smearing. The meta-GGA r²SCAN and the screened hybrid HSE06 each relaxed all the atoms, at a fixed lattice. The learned potential PET-MAD proposed the forms. Each defect is in its lowest held charge, and a group such as OH is whole unless a note says otherwise. A layer's band edges are calculated apart, in the same functional on a k-mesh, and lined up by the potential at its inner atoms. They are the bulk material's, and lack a thin layer's confinement, though a monolayer's are those of the lone sheet. A crystal's have r²SCAN's shift from spin–orbit coupling, which nothing else has, and a glass's lie in the tails of its bands. Against 10 measured activation energies of H₂'s reaction with dangling bonds and of the H's loss, with zero-point terms, HSE06 was 0.35 eV off on average (16% of their size). That missed our marks, but beat predicting no change between like cases. The others' mean misses were: HISS 0.36 eV (17%), r²SCAN 0.39 eV (18%). At the Si and Ge of a channel, its barriers counted from H₂ in the gas were on average 0.33 eV too low (21%), and its energies to free an H atom 0.48 eV too high (18%). Some of the measured barriers count from H₂ dissolved in the oxide, which could move that first error by 0.1 eV (6%) either way. Those are all in Si, SiGe, SiC or SiO₂, and no other material's, passivant's or step's energy was checked. r²SCAN's anharmonic X–H stretches were on average 2.6% from 12 measured ones, some of them on free surfaces. That failed our check, as it did no better between like cases than predicting no change. Against 10 measured levels of dangling bonds at Si and SiC under SiO₂, HSE06 was 0.58 eV off on average (28% of the gap). That failed our check, as it did no better between like cases than predicting no change. On Si its +1/0 levels were on average 0.31 eV too low (28%), and its 0/−1 levels 0.13 eV too high (12%). On SiC those of a C adatom over a second-layer C, which may not be the measured centre, were 2.01 eV too high (62%). Against 46 measured levels of main-group defects in bulk crystals, placed in the middle of such stacks' channels, HSE06 gave a value for 43, and was 0.13 eV off on average (7% of the gap). That missed our marks, but beat predicting no change between like cases. Against 24 measured levels of transition metals placed likewise, HSE06 was 0.18 eV off on average (13% of the gap). That passed our check. Against 9 measured levels in insulators, which are less surely assigned, HSE06 gave a value for 7, and was 0.54 eV off on average (8% of the insulator's calculated gap), mostly too low. That missed our marks, but beat predicting no change between like cases. Against 36 measured valence offsets at insulators, HSE06 was 0.73 eV off on average (36% of their size), mostly too low. That missed our marks, but beat predicting no change between like cases. HSE06's isotropic hyperfine couplings were a median of 22% from 9 measured ones. That missed our marks, but beat predicting no change between like cases. On SiO₂ on strained Si₀.₇₅Ge₀.₂₅(001): The disorder of so small a cell leaves a built-in field of about 0.5 V/nm in the film, in HSE06, which shifts its levels with depth. The alloy's order has two planes of pure Si and two of half Ge in turn, which a trend with depth will follow. The three planes beside interface 2 have no Ge."}, {"for": ["50%: a dangling bond on Si, backed by two Si and one Ge (a centre of the Pb family), with Si₀.₅Ge₀.₅"], "about": "Plane-wave PAW DFT, with waves that fade out about a cutoff of 510 eV and end at 561, the one k-point (¼, ¼, ¼) and 0.01 eV of Gaussian smearing. The meta-GGA r²SCAN and the screened hybrid HSE06 each relaxed all the atoms, at a fixed lattice. The learned potential PET-MAD proposed the forms. Each defect is in its lowest held charge, and a group such as OH is whole unless a note says otherwise. A layer's band edges are calculated apart, in the same functional on a k-mesh, and lined up by the potential at its inner atoms. They are the bulk material's, and lack a thin layer's confinement, though a monolayer's are those of the lone sheet. A crystal's have r²SCAN's shift from spin–orbit coupling, which nothing else has, and a glass's lie in the tails of its bands. Against 10 measured activation energies of H₂'s reaction with dangling bonds and of the H's loss, with zero-point terms, HSE06 was 0.35 eV off on average (16% of their size). That missed our marks, but beat predicting no change between like cases. The others' mean misses were: HISS 0.36 eV (17%), r²SCAN 0.39 eV (18%). At the Si and Ge of a channel, its barriers counted from H₂ in the gas were on average 0.33 eV too low (21%), and its energies to free an H atom 0.48 eV too high (18%). Some of the measured barriers count from H₂ dissolved in the oxide, which could move that first error by 0.1 eV (6%) either way. Those are all in Si, SiGe, SiC or SiO₂, and no other material's, passivant's or step's energy was checked. r²SCAN's anharmonic X–H stretches were on average 2.6% from 12 measured ones, some of them on free surfaces. That failed our check, as it did no better between like cases than predicting no change. Against 10 measured levels of dangling bonds at Si and SiC under SiO₂, HSE06 was 0.58 eV off on average (28% of the gap). That failed our check, as it did no better between like cases than predicting no change. On Si its +1/0 levels were on average 0.31 eV too low (28%), and its 0/−1 levels 0.13 eV too high (12%). On SiC those of a C adatom over a second-layer C, which may not be the measured centre, were 2.01 eV too high (62%). Against 46 measured levels of main-group defects in bulk crystals, placed in the middle of such stacks' channels, HSE06 gave a value for 43, and was 0.13 eV off on average (7% of the gap). That missed our marks, but beat predicting no change between like cases. Against 24 measured levels of transition metals placed likewise, HSE06 was 0.18 eV off on average (13% of the gap). That passed our check. Against 9 measured levels in insulators, which are less surely assigned, HSE06 gave a value for 7, and was 0.54 eV off on average (8% of the insulator's calculated gap), mostly too low. That missed our marks, but beat predicting no change between like cases. Against 36 measured valence offsets at insulators, HSE06 was 0.73 eV off on average (36% of their size), mostly too low. That missed our marks, but beat predicting no change between like cases. HSE06's isotropic hyperfine couplings were a median of 22% from 9 measured ones. That missed our marks, but beat predicting no change between like cases. For SiO₂ on strained Si₀.₅Ge₀.₅(001), the HSE06 barrier for electrons from Si₀.₅Ge₀.₅ into amorphous SiO₂, as a mean over its interfaces, is 0.70 eV (23%) under one laboratory's measurement. On SiO₂ on strained Si₀.₅Ge₀.₅(001): The disorder of so small a cell leaves a built-in field of about 0.5 V/nm in the film, in HSE06, which shifts its levels with depth."}], "members": [{"member": "0%: a dangling bond on Si, backed by three Si (a centre of the Pb family), with Si", "HSE06": 1.11, "HISS": 1.36, "TASK": 0.89, "r²SCAN": 0.79}, {"member": "25%: a dangling bond on Si, backed by two Si and one Ge (a centre of the Pb family), with Si₀.₇₅Ge₀.₂₅", "HSE06": 0.89, "HISS": 1.12, "TASK": 0.69, "r²SCAN": 0.6}, {"member": "50%: a dangling bond on Si, backed by two Si and one Ge (a centre of the Pb family), with Si₀.₅Ge₀.₅", "HSE06": 0.64, "HISS": 0.85, "TASK": 0.46, "r²SCAN": 0.37}], "agreement": {"margin": 0.05, "HISS against HSE06": {"on_each_member's_sign": {"agree": 3, "disagree": 0}, "on_each_pair's_order": {"agree": 3, "disagree": 0}, "mean_difference": 0.23, "mean_absolute_difference_as_percent_of_the_mean_size": 26.1, "mean_absolute_difference_in_changes_between_members_as_percent_of_their_mean_size": 8.5}, "TASK against HSE06": {"on_each_member's_sign": {"agree": 3, "disagree": 0}, "on_each_pair's_order": {"agree": 3, "disagree": 0}, "mean_difference": -0.2, "mean_absolute_difference_as_percent_of_the_mean_size": 22.7, "mean_absolute_difference_in_changes_between_members_as_percent_of_their_mean_size": 8.5}, "r²SCAN against HSE06": {"on_each_member's_sign": {"agree": 3, "disagree": 0}, "on_each_pair's_order": {"agree": 3, "disagree": 0}, "mean_difference": -0.293, "mean_absolute_difference_as_percent_of_the_mean_size": 33.3, "mean_absolute_difference_in_changes_between_members_as_percent_of_their_mean_size": 10.6}}}]}